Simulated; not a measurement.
{"formula": "RuH", "space_group": "Fm-3m", "property": "Bader charges", "method": {"name": "r²SCAN, with Bader's analysis of the density", "program": "our DFT code", "known_error": "In our tests on over 100 crystals, our DFT code's and VASP's mean charges of an element differed by 0.01 e in the median, and by about 0.3 e at most, in perchlorates, where our DFT code's match a calculation with all the electrons."}, "notes": ["A Bader charge is not an oxidation state: in a salt it's usually smaller, and in an alloy it also counts how the atoms share the space.", "Our own script averages the atoms' charges, and gives any maximum of the density on a bond between two like atoms of a non-metal or metalloid to those atoms.", "Electrons between the atoms, as in an electride, count as an atom's unless the density has a maximum there."], "values": {"mean_charges_e": {"Ru": 0.18, "H": -0.18}, "mean_basin_volumes_Å3": {"Ru": 13.0, "H": 2.6}}, "structure": {"cell": {"a": 3.969}, "sites": [["Ru", "4a", 0, 0, 0], ["H", "4b", 0.5, 0.5, 0.5]], "relaxed_in": "r²SCAN", "starting_structure": "a calculated one from the Open Quantum Materials Database"}, "ground_state": {"method": "r²SCAN", "program": "our DFT code", "energy_above_hull_meV_per_atom": 145, "magnetic_order": "none"}, "run_times": {"this_property": ["Our DFT code, r²SCAN single point with Bader charges (2 atoms, 24×24×24 k-mesh): 5 s on 4 vCPUs (AMD EPYC)."]}}